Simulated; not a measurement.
{"formula": "ScZrCo2Al", "space_group": "Imm2", "property": "surface energy and work function", "of": {"face": "(1 0 1)", "terminations": ["Al, with Zr at 0.76 Å beneath it as cut", "Sc, with 2 Co at 1.06 Å beneath it as cut"]}, "method": {"name": "r²SCAN on a slab", "program": "dft", "known_error": "In our r²SCAN tests on four faces of Fe and Ni, work functions were 0.25 to 1.0 eV too low, and Fe's mean surface energy matched measurement; other magnets' are untested."}, "notes": ["The slab was started in the crystal's magnetic order, and no other was tried at the face.", "The surface stress is rough: in our test on one face of a metal, it went from 0.8 to 1.9 N/m with the mesh and the thickness.", "The moments are sizes, for each element's outermost atoms, however deep those lie. Each is within a sphere whose radius is about 0.4 of its atom's shortest bond, so a change in that bond at the face changes the value by that alone.", "The cut breaks 13.6 Sc–Al (3.01 Å), 13.6 Sc–Zr (3.14 to 3.36 Å), 9.1 Co–Al (2.53 Å), 9.1 Sc–Co (2.82 Å), 9.1 Zr–Co (2.83 Å) and 4.5 Zr–Al (3.00 Å) bonds per nm², for the two new faces together.", "The slab's two sides differ, so its energy and stress are their means, and any pair of numbers is in the order of the terminations.", "The slab is bare and stoichiometric. A learned potential (PET-OMat) chose its cut and starting positions, from which r²SCAN relaxed it, with its middle held. A reconstruction may have been missed, and no other thickness was tried.", "The remaining notes are on the crystal's structure and ground state.", "r²SCAN puts the magnetic metals Cr, Fe and Co too low in energy beside many of their compounds, so one that has been made can seem unstable, most of all where that element is among its competing phases.", "r²SCAN can give a metal moments that are too large, or that the real one lacks, and can choose the wrong order."], "caution": "The crystal's structure or ground state is in some doubt; see the notes after the results.", "values": {"mean_surface_energy_J_per_m2": 2.06, "work_function_eV": [4.15, 2.9], "mean_tensile_surface_stress_averaged_over_directions_N_per_m": 2.0, "outer_atoms_move_out_from_slab_middle_A": [{"Al": -0.16}, {"Sc": -0.11}], "moment_within_spheres_of_topmost_atoms_μB": [{"Co": 0.6}, {"Co": 0.87}], "their_moment_within_spheres_in_the_crystal_μB": [{"Co": 0.8}, {"Co": 0.8}]}, "structure": {"cell": {"a": 4.129, "b": 5.146, "c": 7.513}, "sites": [["Sc", "2a", 0, 0, 0], ["Zr", "2a", 0, 0, 0.4185], ["Co", "4d", 0, 0.2831, 0.7079], ["Al", "2b", 0, 0.5, 0.2075]], "relaxed_in": "r²SCAN", "starting_structure": "a calculated one from the Open Quantum Materials Database", "slab": {"atoms": 30, "thickness_A": 10.9, "surface_cell": {"a": 5.0, "b": 8.83, "gamma": 88.1}}}, "ground_state": {"method": "r²SCAN", "program": "dft", "energy_above_hull_meV_per_atom": 70, "magnetic_order": "antiferromagnetic", "kind_of_order_is_decided_in_this_method": false}, "notes_on_the_results": {"notes": ["Another cut of this face gives 2.07 J/m², as the mean of its two sides.", "The remaining notes are on the crystal's structure and ground state.", "The magnetic order is undecided, since the lowest states are too close to rank with confidence."]}, "run_times": {"this_property": ["The learned potential PET-OMat, first guess at the structure, which DFT may not use (10 atoms): 12 s on 4 vCPUs (AMD EPYC).", "The learned potential PET-OMat, screening and relaxations of candidate slabs, 3 runs (at most 96 atoms): from 37 s (1 face) to 2.9 min (12 faces) on 16 vCPUs, summing to 4.8 min.", "r²SCAN relaxation in a fixed cell, 5 runs (spin-polarised, cell with vacuum): from 93 s (30 atoms, 40 k-points, 5 steps) to 6.2 min (30 atoms, 36 k-points, 7 steps) on 16 vCPUs, summing to 16 min.", "r²SCAN single point, 8 runs (spin-polarised): from 70 s (30 atoms, 84 k-points, cell with vacuum) to 7.3 min (30 atoms, 77 k-points, cell with vacuum) on 16 vCPUs, summing to 30 min.", "Together these used 14 vCPU-hours.", "These runs were for 5 cuts of its faces together."]}}